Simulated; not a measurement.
{"formula": "Sm2SCl4", "space_group": "C2/c", "property": "lattice thermal conductivity", "of": {"temperature_K": 300}, "method": {"name": "the phonons' Boltzmann equation with three-phonon, four-phonon and isotope scattering, and wave-like tunnelling between branches, on forces from r²SCAN", "program": "Our DFT code, phono3py 4.13 and FourPhonon 1.3, with our own scripts for the force constants", "known_error": "In our test of r²SCAN near 300 K on 44 crystals that are bonded in three dimensions, it lay typically 13% above single crystals' measured values and 50% above polycrystals', and one in ten was off by a factor of 2."}, "notes": ["The conductivity is a mean over directions, for the perfect lattice as it is at 0 K, whether or not that survives to this temperature.", "The force constants were fitted to the forces in 100 randomly displaced supercells, with Born charges found by perturbation theory in our DFT code with r²SCAN.", "The strongest bonds set the cubic forces' share, which says little of a loosely held atom.", "The carriers' medians are weighted by the heat that each mode carries, and that of the free path needn't be the product of the other two. These medians follow whichever modes still carry the heat, so more scattering can raise them.", "Branches are counted from the lowest at each wavevector.", "The phonons' mesh has 486 wavevectors, and a listed mode's share of the heat is that of all its equivalent wavevectors together. The modes nearest Γ also stand for the longer waves that the mesh misses, so their shares, and those of the lowest frequencies, depend on the mesh.", "Tunnelling between branches is in the conductivity, and is left out of the shares of the heat and of the medians.", "The 4f levels of Sm, which scatter phonons and hold heat in a real crystal, are left out.", "An element's sites are numbered in the order in which the structure lists them.", "Wavevectors q are in the reciprocal axes of the conventional cell.", "Our tests of these vibrations against measurement had no crystal with a partly filled 4f shell in the core.", "The remaining notes are on the crystal's structure and ground state.", "Sm is calculated as trivalent, with its 4f electrons held in the core, so their moment and levels are left out. Its PAW file is pslibrary's, regenerated with an added f projector that was set by agreement with VASP.", "Sm's empty 4f level may really lie below the conduction band, and narrow the gap.", "The gap in r²SCAN is usually too narrow, unless a real 4f level lies inside it."], "structure": {"cell": {"a": 15.259, "b": 6.429, "c": 7.032, "beta": 98.06}, "sites": [["Sm", "8f", 0.1073, 0.2072, 0.0778], ["S", "4e", 0, 0.9347, 0.25], ["Cl", "8f", 0.0885, 0.3952, 0.4245], ["Cl", "8f", 0.2202, 0.0804, 0.8198]], "relaxed_in": "r²SCAN", "starting_structure": "a measured one from the Crystallography Open Database"}, "values": {"conductivity_W_per_m_K": 1.2, "conductivity_by_axis_W_per_m_K": {"a": 0.89, "b": 1.0, "c": 1.5}, "isotopically_pure_conductivity_W_per_m_K": 1.2, "conductivity_in_100_nm_grains_W_per_m_K": 0.93, "conductivity_by_axis_within_one_100_nm_grain_W_per_m_K": {"a": 0.8, "b": 0.81, "c": 1.2}, "frequency_below_which_heat_is_carried_in_100_nm_grains_cm-1": {"50%": 42, "90%": 135}, "percent_of_heat_by_the_lowest_three_branches_in_100_nm_grains": 68, "lattice_thermal_diffusivity_mm2_per_s": 0.73, "isochoric_heat_capacity_MJ_per_m3_K": 1.6, "heat_carriers": {"median_free_path_nm": 17, "median_speed_km_per_s": 2.2, "median_lifetime_ps": 6.5, "percent_of_heat_capacity_that_carries_half_the_heat": 0.61}, "frequency_below_which_heat_is_carried_cm-1": {"50%": 36, "90%": 119}, "percent_of_heat_by_frequency_cm-1": {"0 to 20": 17, "20 to 40": 41, "40 to 60": 18, "60 to 80": 6, "80 to 100": 5, "100 to 120": 3, "120 to 140": 2, "140 to 160": 1, "160 to 180": 1, "180 to 200": 1, "over 200": 5}, "percent_of_heat_by_branch": {"1": 22, "2": 27, "3": 26, "4": 2, "5": 1, "6": 2, "7 to 42": 20}, "modes_that_carry_the_most_heat": [{"branch": 3, "at": "q = (0, 0, 1/9)", "equivalent_wavevectors": 2, "frequency_cm-1": 24, "speed_km_per_s": 4.4, "lifetime_ps": 46, "percent_of_heat": 6.9}, {"branch": 3, "at": "q = (0, 1/9, 0)", "equivalent_wavevectors": 2, "frequency_cm-1": 23, "speed_km_per_s": 3.9, "lifetime_ps": 31, "percent_of_heat": 4.2}, {"branch": 3, "at": "q = (0, 1/9, 1/9)", "equivalent_wavevectors": 4, "frequency_cm-1": 36, "speed_km_per_s": 4.4, "lifetime_ps": 12, "percent_of_heat": 3.4}, {"branch": 1, "at": "q = (0, 1/9, 1/9)", "equivalent_wavevectors": 4, "frequency_cm-1": 15, "speed_km_per_s": 1.9, "lifetime_ps": 61, "percent_of_heat": 3.3}, {"branch": 1, "at": "q = (0, 0, 1/9)", "equivalent_wavevectors": 2, "frequency_cm-1": 13, "speed_km_per_s": 2.5, "lifetime_ps": 47, "percent_of_heat": 2.3}, {"branch": 2, "at": "q = (0, 0, 1/9)", "equivalent_wavevectors": 2, "frequency_cm-1": 15, "speed_km_per_s": 2.9, "lifetime_ps": 36, "percent_of_heat": 2.3}, {"branch": 2, "at": "q = (0, 1/9, 0)", "equivalent_wavevectors": 2, "frequency_cm-1": 17, "speed_km_per_s": 2.9, "lifetime_ps": 28, "percent_of_heat": 2.0}, {"branch": 2, "at": "q = (1/3, 0, 0)", "equivalent_wavevectors": 2, "frequency_cm-1": 17, "speed_km_per_s": 2.5, "lifetime_ps": 23, "percent_of_heat": 1.7}], "heat_capacity_weighted_anharmonic_linewidth_percent_of_frequency": 3.7, "cubic_forces_at_classical_thermal_displacements_percent_of_harmonic": 18, "four_phonon_percent_of_heat_carrying_phonons_scattering": 14, "tunnelling_percent_of_conductivity": 18}, "ground_state": {"method": "r²SCAN", "program": "our DFT code", "energy_above_hull_meV_per_atom": 2, "magnetic_order_without_4f_moments": "none"}, "notes_on_the_results": {"notes": ["The conductivity would be 14% higher without four-phonon scattering, and unchanged in the relaxation-time approximation.", "Our own correction for the longest sound waves, which phono3py's mesh samples poorly, gives 12% of the conductivity.", "The grains' walls are taken to scatter every phonon. The conductivity in grains includes 0.21 W/(m K) of tunnelling, which was calculated again with the walls' scattering added to the modes' widths. The values by axis within one grain include tunnelling.", "Tunnelling isn't calculated again for the mean values without four-phonon scattering and with one isotope of each element, but is held at 0.21 W/(m K).", "By the fitted force constants, the lowest optical mode at Γ is 57 cm⁻¹, with 84% of its kinetic energy on Sm and 16% on Cl (11% on Cl1); and the lowest mode of the waves that double the cell, at the zone-boundary point q = (1, 0, 0), is 35 cm⁻¹, with 60% of its kinetic energy on Sm and 39% on Cl (30% on Cl2). Under 40 cm⁻¹ the fit can be off by tens of cm⁻¹, and can hide a weak instability. A mode can be low because its atoms are heavy, so these shares needn't show which atom is held most loosely.", "A separate calculation of its harmonic spectrum, by frozen waves, found no imaginary mode at its own wavevectors."]}, "run_times": {"this_property": ["Drawing of randomly displaced supercells: 2 s on 4 vCPUs (AMD EPYC).", "Our DFT code, r²SCAN single point, 94 runs: from 7 s (56 atoms, 4 k-points) to 18 s (70 atoms, 2×2×2 k-mesh) on 16 vCPUs (AMD EPYC), summing to 17 min.", "Our DFT code, r²SCAN single point, 10 runs: from 14 s to 22 s (both of those: 42 atoms, 4 k-points) on 4 vCPUs (AMD EPYC), summing to 3.0 min.", "Our DFT code, r²SCAN DFPT permittivity and Born charges with their ground state (14 atoms, 30 k-points, 48-point k-mesh for the field's response in a reduced basis, 240-point k-mesh for the sum of the electric susceptibility): 95 s on 16 vCPUs (AMD EPYC).", "phono3py and FourPhonon, phonon Boltzmann transport with three-phonon scattering and randomly sampled four-phonon processes, after a fit of force constants to given forces (14 atoms, 486 three-phonon q-points): 4.8 min on 16 vCPUs (AMD EPYC).", "Together these used 6.5 vCPU-hours."]}}